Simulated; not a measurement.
{"formula": "PdPt12Sn3", "space_group": "P4/mmm", "property": "orbital make-up of the electronic states", "method": {"name": "r²SCAN, with Löwdin's projections of the states", "program": "our DFT code", "known_error": "In our tests on 61 crystals, our DFT code and VASP agreed within 0.05 eV on a centre and 1 point on a share nine times in ten, but another choice of orbitals often changes a share by 10 to 60% of itself, and typically moves a centre by 0.1 eV, or by 0.3 for an early metal's d and 0.7 for a metal's p."}, "notes": ["Our DFT code projects the states on free atoms' orbitals, made orthogonal by Löwdin's method, and our own script averages over energy, so counts and shares are approximate.", "A shell's centre is the mean energy of the middle 80% of its filled states, over all its element's atoms, and its marks are the means around their 10% and 90% points. Its count includes its share of the bonds, so a formally empty shell has one too.", "Energies are from the Fermi level, and states are counted down to −12 eV, or −17 for Sn 5s and Sn 5p. A shell may have gaps between its marks, so its centre is a mean and needn't be a level. Weight in a distant band can pull a mark far out, and the centre too.", "Densities of states are of both spins, and are converged to about 5%, except beside narrow peaks and in dips. Those at the Fermi level are averaged over about 0.1 eV, so beside a steep edge they take in its tail.", "The rest of the states lies in shells that aren't named, such as most elements' outer s, or in no orbital, as between the atoms. Most metals' empty p shells aren't projected on, so their neighbours' counts and shares take in part of that weight.", "These states are calculated without spin–orbit coupling, which would split Pt 5d and Sn 5p."], "values": {"filled_shells": {"Pd 4d": {"electrons_per_atom": 9.2, "centre_eV": -2.56, "lower_mark_eV": -5.2, "upper_mark_eV": -0.5}, "Pt 5d": {"electrons_per_atom": 9.0, "centre_eV": -3.36, "lower_mark_eV": -5.8, "upper_mark_eV": -1.0}, "Sn 5s": {"electrons_per_atom": 1.4, "centre_eV": -8.37, "lower_mark_eV": -10.8, "upper_mark_eV": -1.4}, "Sn 5p": {"electrons_per_atom": 2.5, "centre_eV": -5.35, "lower_mark_eV": -7.7, "upper_mark_eV": -2.0}}, "states_at_the_fermi_level_per_eV_per_atom": 0.92, "mean_states_per_eV_per_atom_in_ranges_from_the_fermi_level": {"−1.5 to 0 eV": 0.95, "−0.3 to 0 eV": 0.89, "0 to 0.3 eV": 0.68, "0 to 1.5 eV": 0.4}, "shares_at_the_fermi_level_percent": {"Pt 5d": 74, "Pd 4d": 11, "Sn 5p": 4, "Sn 5s": 3, "the rest": 9}, "states_at_the_fermi_level_per_eV_per_atom_of_its_element": {"Pd 4d": 1.57, "Pt 5d": 0.91, "Sn 5s": 0.15, "Sn 5p": 0.19}}, "structure": {"cell": {"a": 3.997, "c": 16.041}, "sites": [["Pd", "1a", 0, 0, 0], ["Pt", "1c", 0.5, 0.5, 0], ["Pt", "1d", 0.5, 0.5, 0.5], ["Pt", "2h", 0.5, 0.5, 0.2494], ["Pt", "4i", 0, 0.5, 0.1222], ["Pt", "4i", 0, 0.5, 0.3735], ["Sn", "1b", 0, 0, 0.5], ["Sn", "2g", 0, 0, 0.243]], "relaxed_in": "r²SCAN", "starting_structure": "a calculated one from the Alexandria database"}, "ground_state": {"method": "r²SCAN", "program": "our DFT code", "energy_above_hull_meV_per_atom": 28, "magnetic_order": "none"}, "notes_on_the_results": {"notes": ["Within 1.5 eV of the Fermi level the density of states, per eV and atom and averaged over about 0.1 eV, is highest (1.35) at −1.40 eV. Within 1.5 eV of the Fermi level it is lowest (0.17) at +0.65 eV."]}, "run_times": {"this_property": ["Our DFT code, r²SCAN single point with density of states (16 atoms, 243 k-points, 1,156-point k-mesh for the density of states): 19 s on 16 vCPUs (AMD EPYC)."]}}